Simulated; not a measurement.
{"formula": "CrSnAsO6", "space_group": "P4_2nm", "property": "altermagnetism and spin splitting", "method": {"name": "r²SCAN+U (U = 1 eV on Cr)", "program": "dft", "known_error": "Its classing of a given order agreed with a second analysis for all 137 antiferromagnets in our tests, so it is as sure as the calculated order and structure."}, "notes": ["These values belong to the calculated collinear order, which may well not be the real one, and another order would have others.", "In the calculated order, spins are opposed in half of the Cr–Cr pairs at 4.55 Å and in half at 5.53 Å. The real crystal's pattern can be another.", "The values leave out spin–orbit coupling.", "The remaining notes are on the crystal's structure and ground state.", "In our tests on oxides, the gap in r²SCAN with a U missed measured ones by 0.5 eV on average, and was about as often too wide as too narrow.", "r²SCAN+U can choose the wrong magnetic order, or give one to a crystal that really has none."], "structure": {"cell": {"a": 4.548, "c": 8.997}, "sites": [["Cr", "2a", 0, 0, 0], ["Sn", "2a", 0, 0, 0.3315], ["As", "2a", 0, 0, 0.6657], ["O", "4c", 0.1824, 0.1824, 0.8229], ["O", "4c", 0.1912, 0.1912, 0.5134], ["O", "4c", 0.2111, 0.2111, 0.1623]], "relaxed_in": "r²SCAN+U (U = 1 eV on Cr)", "starting_structure": "a calculated one from the Alexandria database"}, "values": {"is_altermagnet": false, "largest_spin_moment_within_a_sphere_μB": 2.43, "best_other_order_less_best_altermagnet_meV_per_magnetic_atom": -1.9}, "ground_state": {"method": "r²SCAN+U", "program": "dft", "energy_above_hull_meV_per_atom": 28, "magnetic_order": "antiferromagnetic"}, "notes_on_the_results": {"notes": ["It isn't an altermagnet, since a translation takes one spin's atoms to the other's, which makes the two spins' bands the same at every k-point. Of the orders that were searched, the best altermagnet lies 1.9 meV per Cr higher. That compares the best order of each sort on the structure and k-points of the search's rougher runs, and so leaves out what each gains by relaxing."]}}